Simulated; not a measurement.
{"series": "A film of polar (Pca2₁) ZrO₂ (001), 8 cation planes thick, at the polar bulk's lattice, between Ti-ended TiN(111) electrodes", "what_changes": "the amount of O at the top face", "about": "These values are gathered from the members' own records, and the series may have further members that aren't given here. A pair of members is compared in the methods that have both. The methods disagree on it if two put it in opposite orders, each by more than any stated margin, and it's otherwise too close to tell if one is within that margin. Signs are counted likewise. A percentage is null where the mean size is within the margin. Agreement between methods doesn't show that they're right.", "quantities": [{"quantity": "the electron barrier at the top electrode, with the polarisation pointing towards it, with HSE06's band edges, in eV", "methods_and_checks": ["Each is a shorted, periodic stack at 0 K, relaxed in r²SCAN+rVV10 in VASP from one domain, with interfaces that the learned potential PET-MAD proposed. The other methods are single points on that structure. The electrodes are strained onto the film, by amounts and in cells that can differ between members. An alloy is one ordered arrangement. A stack with an electrode of pure Fe, Co or Ni has collinear spin, and any other has no spin, even if it's magnetic. A barrier is the distance from the Fermi level to the film's band edge, extrapolated to its outermost cations along the straight line of the electrostatic potential at its middle's atoms, whose slope is the field. In a polar (001) fluorite that line is fitted with a tail from each face, which falls to 31% a plane, so its field is the one that the middle would have without the faces' distortions. The values with HSE06's edges are r²SCAN+rVV10's, moved by HSE06's shift of the edge in the film's bulk, so for one bulk their changes are r²SCAN+rVV10's own. These ideal interfaces miss our marks against measured ones, which are rough, oxidised and full of defects. Our 52 barriers with HSE06's edges are a mean of 0.6 eV (28%) off, counting three that we couldn't calculate as wholly wrong, and their changes between electrodes 0.47 eV (94%), with 71% of signs right. In GaN the Fermi level always came out too near the valence band, by up to 1.2 eV. In our own tests, HSE06 in the whole stack differed from its edges alone by a mean of 0.15 eV, and by up to 0.7 (25%). An electrode twice as thick moved two stacks' barriers by up to 0.07 eV (3%), and Quantum ESPRESSO matched VASP's PBEsol barriers to a mean of 0.01 eV (under 1%). Faces of nearly the same energy can have very different barriers, and the search can miss a lower one. Between HfO₂, Hf₀.₅Zr₀.₅O₂ and ZrO₂ on one electrode, beyond the usual shift between those films, 30% of the barriers differed by over 0.25 eV (14% of their mean), and the worst by 2.5 eV, which can reverse the change on switching. So such a difference may come from the face that was found, and not from the film or electrode."], "members": [{"member": "1 O removed for each outermost cation", "note": "The film is reconstructed at the face that the polarisation points towards, which can move a barrier by several tenths of an eV. It has doubts on carriers that may spill into the film in r²SCAN+rVV10 and a barrier that electrons in the film probably pin.", "HSE06's edges on r²SCAN+rVV10's line-up": 0.55}, {"member": "1/2 O removed for each outermost cation", "note": "The film is reconstructed at the face that the polarisation points towards, which can move a barrier by several tenths of an eV. It has doubts on the k-mesh, carriers that may spill into the film in r²SCAN+rVV10 and a barrier that electrons in the film probably pin.", "HSE06's edges on r²SCAN+rVV10's line-up": 0.64}, {"member": "no change", "note": "The film is reconstructed at the face that the polarisation points towards, which can move a barrier by several tenths of an eV. It has doubts on spin, carriers that may spill into the film in r²SCAN+rVV10 and a barrier that electrons in the film probably pin.", "HSE06's edges on r²SCAN+rVV10's line-up": 0.67}, {"member": "1/2 O added for each outermost cation", "note": "The film is reconstructed at the face that the polarisation points towards, which can move a barrier by several tenths of an eV. It has doubts on spin, carriers that may spill into the film in r²SCAN+rVV10 and a barrier that electrons in the film probably pin.", "HSE06's edges on r²SCAN+rVV10's line-up": 0.78}, {"member": "1 O added for each outermost cation", "note": "The film is reconstructed at the face that the polarisation points towards, which can move a barrier by several tenths of an eV. It has doubts on carriers that may spill into the film in r²SCAN+rVV10 and a barrier that electrons in the film probably pin.", "HSE06's edges on r²SCAN+rVV10's line-up": 1.58}]}, {"quantity": "the electron barrier at the top electrode, with the polarisation pointing towards it, in eV", "methods_and_checks": ["Each is a shorted, periodic stack at 0 K, relaxed in r²SCAN+rVV10 in VASP from one domain, with interfaces that the learned potential PET-MAD proposed. The other methods are single points on that structure. The electrodes are strained onto the film, by amounts and in cells that can differ between members. An alloy is one ordered arrangement. A stack with an electrode of pure Fe, Co or Ni has collinear spin, and any other has no spin, even if it's magnetic. A barrier is the distance from the Fermi level to the film's band edge, extrapolated to its outermost cations along the straight line of the electrostatic potential at its middle's atoms, whose slope is the field. In a polar (001) fluorite that line is fitted with a tail from each face, which falls to 31% a plane, so its field is the one that the middle would have without the faces' distortions. These ideal interfaces miss our marks against measured ones, which are rough, oxidised and full of defects. Our 52 barriers with HSE06's edges are a mean of 0.6 eV (28%) off, counting three that we couldn't calculate as wholly wrong, and their changes between electrodes 0.47 eV (94%), with 71% of signs right. In GaN the Fermi level always came out too near the valence band, by up to 1.2 eV. In our own tests, HSE06 in the whole stack differed from its edges alone by a mean of 0.15 eV, and by up to 0.7 (25%). An electrode twice as thick moved two stacks' barriers by up to 0.07 eV (3%), and Quantum ESPRESSO matched VASP's PBEsol barriers to a mean of 0.01 eV (under 1%). Faces of nearly the same energy can have very different barriers, and the search can miss a lower one. Between HfO₂, Hf₀.₅Zr₀.₅O₂ and ZrO₂ on one electrode, beyond the usual shift between those films, 30% of the barriers differed by over 0.25 eV (14% of their mean), and the worst by 2.5 eV, which can reverse the change on switching. So such a difference may come from the face that was found, and not from the film or electrode."], "members": [{"member": "1 O removed for each outermost cation", "note": "The film is reconstructed at the face that the polarisation points towards, which can move a barrier by several tenths of an eV. It has doubts on carriers that may spill into the film in r²SCAN+rVV10 and a barrier that electrons in the film probably pin.", "r²SCAN+rVV10": 0.14, "PBEsol": 0.16, "LDA": 0.17, "RPBE": 0.12, "TASK": -0.01}, {"member": "1/2 O removed for each outermost cation", "note": "The film is reconstructed at the face that the polarisation points towards, which can move a barrier by several tenths of an eV. It has doubts on the k-mesh, carriers that may spill into the film in r²SCAN+rVV10 and a barrier that electrons in the film probably pin.", "PBEsol": 0.24, "LDA": 0.24, "RPBE": 0.2, "TASK": 0.1}, {"member": "no change", "note": "The film is reconstructed at the face that the polarisation points towards, which can move a barrier by several tenths of an eV. It has doubts on spin, carriers that may spill into the film in r²SCAN+rVV10 and a barrier that electrons in the film probably pin.", "r²SCAN+rVV10": 0.26, "PBEsol": 0.26, "LDA": 0.26}, {"member": "1/2 O added for each outermost cation", "note": "The film is reconstructed at the face that the polarisation points towards, which can move a barrier by several tenths of an eV. It has doubts on spin, carriers that may spill into the film in r²SCAN+rVV10 and a barrier that electrons in the film probably pin.", "r²SCAN+rVV10": 0.37, "PBEsol": 0.31, "LDA": 0.3, "RPBE": 0.31, "TASK": 0.42}, {"member": "1 O added for each outermost cation", "note": "The film is reconstructed at the face that the polarisation points towards, which can move a barrier by several tenths of an eV. It has doubts on carriers that may spill into the film in r²SCAN+rVV10 and a barrier that electrons in the film probably pin.", "r²SCAN+rVV10": 1.17, "PBEsol": 1.01, "RPBE": 1.05, "TASK": 1.4}]}, {"quantity": "the electron barrier at the top electrode, with the polarisation pointing away from it, with HSE06's band edges, in eV", "methods_and_checks": ["Each is a shorted, periodic stack at 0 K, relaxed in r²SCAN+rVV10 in VASP from one domain, with interfaces that the learned potential PET-MAD proposed. The other methods are single points on that structure. The electrodes are strained onto the film, by amounts and in cells that can differ between members. An alloy is one ordered arrangement. A stack with an electrode of pure Fe, Co or Ni has collinear spin, and any other has no spin, even if it's magnetic. A barrier is the distance from the Fermi level to the film's band edge, extrapolated to its outermost cations along the straight line of the electrostatic potential at its middle's atoms, whose slope is the field. In a polar (001) fluorite that line is fitted with a tail from each face, which falls to 31% a plane, so its field is the one that the middle would have without the faces' distortions. The values with HSE06's edges are r²SCAN+rVV10's, moved by HSE06's shift of the edge in the film's bulk, so for one bulk their changes are r²SCAN+rVV10's own. These ideal interfaces miss our marks against measured ones, which are rough, oxidised and full of defects. Our 52 barriers with HSE06's edges are a mean of 0.6 eV (28%) off, counting three that we couldn't calculate as wholly wrong, and their changes between electrodes 0.47 eV (94%), with 71% of signs right. In GaN the Fermi level always came out too near the valence band, by up to 1.2 eV. In our own tests, HSE06 in the whole stack differed from its edges alone by a mean of 0.15 eV, and by up to 0.7 (25%). An electrode twice as thick moved two stacks' barriers by up to 0.07 eV (3%), and Quantum ESPRESSO matched VASP's PBEsol barriers to a mean of 0.01 eV (under 1%). Faces of nearly the same energy can have very different barriers, and the search can miss a lower one. Between HfO₂, Hf₀.₅Zr₀.₅O₂ and ZrO₂ on one electrode, beyond the usual shift between those films, 30% of the barriers differed by over 0.25 eV (14% of their mean), and the worst by 2.5 eV, which can reverse the change on switching. So such a difference may come from the face that was found, and not from the film or electrode."], "members": [{"member": "1 O removed for each outermost cation", "note": "The film is reconstructed at the face that the polarisation points towards, which can move a barrier by several tenths of an eV. It has doubts on carriers that may spill into the film in r²SCAN+rVV10 and a barrier that electrons in the film probably pin.", "HSE06's edges on r²SCAN+rVV10's line-up": 1.54}, {"member": "1/2 O removed for each outermost cation", "note": "The film is reconstructed at the face that the polarisation points towards, which can move a barrier by several tenths of an eV. It has doubts on the k-mesh, carriers that may spill into the film in r²SCAN+rVV10 and a barrier that electrons in the film probably pin.", "HSE06's edges on r²SCAN+rVV10's line-up": 1.24}, {"member": "no change", "note": "The film is reconstructed at the face that the polarisation points towards, which can move a barrier by several tenths of an eV. It has doubts on spin, carriers that may spill into the film in r²SCAN+rVV10 and a barrier that electrons in the film probably pin.", "HSE06's edges on r²SCAN+rVV10's line-up": 1.24}, {"member": "1/2 O added for each outermost cation", "note": "The film is reconstructed at the face that the polarisation points towards, which can move a barrier by several tenths of an eV. It has doubts on spin, carriers that may spill into the film in r²SCAN+rVV10 and a barrier that electrons in the film probably pin.", "HSE06's edges on r²SCAN+rVV10's line-up": 0.97}, {"member": "1 O added for each outermost cation", "note": "The film is reconstructed at the face that the polarisation points towards, which can move a barrier by several tenths of an eV. It has doubts on carriers that may spill into the film in r²SCAN+rVV10 and a barrier that electrons in the film probably pin.", "HSE06's edges on r²SCAN+rVV10's line-up": 1.72}]}, {"quantity": "the electron barrier at the top electrode, with the polarisation pointing away from it, in eV", "methods_and_checks": ["Each is a shorted, periodic stack at 0 K, relaxed in r²SCAN+rVV10 in VASP from one domain, with interfaces that the learned potential PET-MAD proposed. The other methods are single points on that structure. The electrodes are strained onto the film, by amounts and in cells that can differ between members. An alloy is one ordered arrangement. A stack with an electrode of pure Fe, Co or Ni has collinear spin, and any other has no spin, even if it's magnetic. A barrier is the distance from the Fermi level to the film's band edge, extrapolated to its outermost cations along the straight line of the electrostatic potential at its middle's atoms, whose slope is the field. In a polar (001) fluorite that line is fitted with a tail from each face, which falls to 31% a plane, so its field is the one that the middle would have without the faces' distortions. These ideal interfaces miss our marks against measured ones, which are rough, oxidised and full of defects. Our 52 barriers with HSE06's edges are a mean of 0.6 eV (28%) off, counting three that we couldn't calculate as wholly wrong, and their changes between electrodes 0.47 eV (94%), with 71% of signs right. In GaN the Fermi level always came out too near the valence band, by up to 1.2 eV. In our own tests, HSE06 in the whole stack differed from its edges alone by a mean of 0.15 eV, and by up to 0.7 (25%). An electrode twice as thick moved two stacks' barriers by up to 0.07 eV (3%), and Quantum ESPRESSO matched VASP's PBEsol barriers to a mean of 0.01 eV (under 1%). Faces of nearly the same energy can have very different barriers, and the search can miss a lower one. Between HfO₂, Hf₀.₅Zr₀.₅O₂ and ZrO₂ on one electrode, beyond the usual shift between those films, 30% of the barriers differed by over 0.25 eV (14% of their mean), and the worst by 2.5 eV, which can reverse the change on switching. So such a difference may come from the face that was found, and not from the film or electrode."], "members": [{"member": "1 O removed for each outermost cation", "note": "The film is reconstructed at the face that the polarisation points towards, which can move a barrier by several tenths of an eV. It has doubts on carriers that may spill into the film in r²SCAN+rVV10 and a barrier that electrons in the film probably pin.", "r²SCAN+rVV10": 1.13, "PBEsol": 0.93, "RPBE": 0.97, "TASK": 1.37}, {"member": "1/2 O removed for each outermost cation", "note": "The film is reconstructed at the face that the polarisation points towards, which can move a barrier by several tenths of an eV. It has doubts on the k-mesh, carriers that may spill into the film in r²SCAN+rVV10 and a barrier that electrons in the film probably pin.", "r²SCAN+rVV10": 0.83, "PBEsol": 0.69, "LDA": 0.66, "RPBE": 0.72}, {"member": "no change", "note": "The film is reconstructed at the face that the polarisation points towards, which can move a barrier by several tenths of an eV. It has doubts on spin, carriers that may spill into the film in r²SCAN+rVV10 and a barrier that electrons in the film probably pin.", "r²SCAN+rVV10": 0.83, "PBEsol": 0.7, "LDA": 0.68, "RPBE": 0.72, "TASK": 0.99}, {"member": "1/2 O added for each outermost cation", "note": "The film is reconstructed at the face that the polarisation points towards, which can move a barrier by several tenths of an eV. It has doubts on spin, carriers that may spill into the film in r²SCAN+rVV10 and a barrier that electrons in the film probably pin.", "r²SCAN+rVV10": 0.56, "PBEsol": 0.48, "LDA": 0.47, "RPBE": 0.49, "TASK": 0.68}, {"member": "1 O added for each outermost cation", "note": "The film is reconstructed at the face that the polarisation points towards, which can move a barrier by several tenths of an eV. It has doubts on carriers that may spill into the film in r²SCAN+rVV10 and a barrier that electrons in the film probably pin.", "r²SCAN+rVV10": 1.31, "PBEsol": 1.13, "LDA": 1.12, "RPBE": 1.17, "TASK": 1.58}]}, {"quantity": "the upward polarisation in the film's middle, as a share of the bulk's at the same strain, after relaxing from the upward state", "methods_and_checks": ["Each is a shorted, periodic stack at 0 K, relaxed in r²SCAN+rVV10 in VASP from one domain, with interfaces that the learned potential PET-MAD proposed. The other methods are single points on that structure. The electrodes are strained onto the film, by amounts and in cells that can differ between members. An alloy is one ordered arrangement. A stack with an electrode of pure Fe, Co or Ni has collinear spin, and any other has no spin, even if it's magnetic. The barriers' changes on switching also miss our mark. Eight are a mean of 0.7 eV (130%) from measured ones, which is worse than guessing no change. SrRuO₃'s screening length on BaTiO₃ is 2.1 and 3.4 times two measured ones. An electrode twice as thick moved two stacks' changes by 0.05 eV (14 and 10%). Faces of nearly the same energy can have very different barriers, and the search can miss a lower one. Between HfO₂, Hf₀.₅Zr₀.₅O₂ and ZrO₂ on one electrode, beyond the usual shift between those films, 30% of the barriers differed by over 0.25 eV (14% of their mean), and the worst by 2.5 eV, which can reverse the change on switching. So such a difference may come from the face that was found, and not from the film or electrode."], "members": [{"member": "1 O removed for each outermost cation", "note": "The film is reconstructed at the face that the polarisation points towards, which can move a barrier by several tenths of an eV. It has doubts on carriers that may spill into the film in r²SCAN+rVV10 and a barrier that electrons in the film probably pin.", "r²SCAN+rVV10": 0.82}, {"member": "1/2 O removed for each outermost cation", "note": "The film is reconstructed at the face that the polarisation points towards, which can move a barrier by several tenths of an eV. It has doubts on the k-mesh, carriers that may spill into the film in r²SCAN+rVV10 and a barrier that electrons in the film probably pin.", "r²SCAN+rVV10": 0.85}, {"member": "no change", "note": "The film is reconstructed at the face that the polarisation points towards, which can move a barrier by several tenths of an eV. It has doubts on spin, carriers that may spill into the film in r²SCAN+rVV10 and a barrier that electrons in the film probably pin.", "r²SCAN+rVV10": 0.85}, {"member": "1/2 O added for each outermost cation", "note": "The film is reconstructed at the face that the polarisation points towards, which can move a barrier by several tenths of an eV. It has doubts on spin, carriers that may spill into the film in r²SCAN+rVV10 and a barrier that electrons in the film probably pin.", "r²SCAN+rVV10": 0.89}, {"member": "1 O added for each outermost cation", "note": "The film is reconstructed at the face that the polarisation points towards, which can move a barrier by several tenths of an eV. It has doubts on carriers that may spill into the film in r²SCAN+rVV10 and a barrier that electrons in the film probably pin.", "r²SCAN+rVV10": 1.04}]}, {"quantity": "the downward polarisation in the film's middle, as a share of the bulk's at the same strain, after relaxing from the downward state", "methods_and_checks": ["Each is a shorted, periodic stack at 0 K, relaxed in r²SCAN+rVV10 in VASP from one domain, with interfaces that the learned potential PET-MAD proposed. The other methods are single points on that structure. The electrodes are strained onto the film, by amounts and in cells that can differ between members. An alloy is one ordered arrangement. A stack with an electrode of pure Fe, Co or Ni has collinear spin, and any other has no spin, even if it's magnetic. The barriers' changes on switching also miss our mark. Eight are a mean of 0.7 eV (130%) from measured ones, which is worse than guessing no change. SrRuO₃'s screening length on BaTiO₃ is 2.1 and 3.4 times two measured ones. An electrode twice as thick moved two stacks' changes by 0.05 eV (14 and 10%). Faces of nearly the same energy can have very different barriers, and the search can miss a lower one. Between HfO₂, Hf₀.₅Zr₀.₅O₂ and ZrO₂ on one electrode, beyond the usual shift between those films, 30% of the barriers differed by over 0.25 eV (14% of their mean), and the worst by 2.5 eV, which can reverse the change on switching. So such a difference may come from the face that was found, and not from the film or electrode."], "members": [{"member": "1 O removed for each outermost cation", "note": "The film is reconstructed at the face that the polarisation points towards, which can move a barrier by several tenths of an eV. It has doubts on carriers that may spill into the film in r²SCAN+rVV10 and a barrier that electrons in the film probably pin.", "r²SCAN+rVV10": 0.77}, {"member": "1/2 O removed for each outermost cation", "note": "The film is reconstructed at the face that the polarisation points towards, which can move a barrier by several tenths of an eV. It has doubts on the k-mesh, carriers that may spill into the film in r²SCAN+rVV10 and a barrier that electrons in the film probably pin.", "r²SCAN+rVV10": 0.92}, {"member": "1/2 O added for each outermost cation", "note": "The film is reconstructed at the face that the polarisation points towards, which can move a barrier by several tenths of an eV. It has doubts on spin, carriers that may spill into the film in r²SCAN+rVV10 and a barrier that electrons in the film probably pin.", "r²SCAN+rVV10": 0.93}, {"member": "1 O added for each outermost cation", "note": "The film is reconstructed at the face that the polarisation points towards, which can move a barrier by several tenths of an eV. It has doubts on carriers that may spill into the film in r²SCAN+rVV10 and a barrier that electrons in the film probably pin.", "r²SCAN+rVV10": 0.82}]}, {"quantity": "the top electrode's electron barrier with the polarisation pointing away from it, less that with it pointing towards it, in eV", "methods_and_checks": ["Each is a shorted, periodic stack at 0 K, relaxed in r²SCAN+rVV10 in VASP from one domain, with interfaces that the learned potential PET-MAD proposed. The other methods are single points on that structure. The electrodes are strained onto the film, by amounts and in cells that can differ between members. An alloy is one ordered arrangement. A stack with an electrode of pure Fe, Co or Ni has collinear spin, and any other has no spin, even if it's magnetic. A barrier is the distance from the Fermi level to the film's band edge, extrapolated to its outermost cations along the straight line of the electrostatic potential at its middle's atoms, whose slope is the field. In a polar (001) fluorite that line is fitted with a tail from each face, which falls to 31% a plane, so its field is the one that the middle would have without the faces' distortions. A cubic electrode on a perovskite starts from one registry in both polarities, and otherwise each polarity has its own lowest interfaces. A change in their bonding can outweigh the imperfect screening, and reverse the sign. The barriers' changes on switching also miss our mark. Eight are a mean of 0.7 eV (130%) from measured ones, which is worse than guessing no change. SrRuO₃'s screening length on BaTiO₃ is 2.1 and 3.4 times two measured ones. An electrode twice as thick moved two stacks' changes by 0.05 eV (14 and 10%). Faces of nearly the same energy can have very different barriers, and the search can miss a lower one. Between HfO₂, Hf₀.₅Zr₀.₅O₂ and ZrO₂ on one electrode, beyond the usual shift between those films, 30% of the barriers differed by over 0.25 eV (14% of their mean), and the worst by 2.5 eV, which can reverse the change on switching. So such a difference may come from the face that was found, and not from the film or electrode."], "members": [{"member": "1 O removed for each outermost cation", "note": "The film is reconstructed at the face that the polarisation points towards, which can move a barrier by several tenths of an eV. It has doubts on carriers that may spill into the film in r²SCAN+rVV10 and a barrier that electrons in the film probably pin.", "r²SCAN+rVV10": 0.99, "PBEsol": 0.77, "LDA": 0.73, "RPBE": 0.85, "TASK": 1.38}, {"member": "1/2 O removed for each outermost cation", "note": "The film is reconstructed at the face that the polarisation points towards, which can move a barrier by several tenths of an eV. It has doubts on the k-mesh, carriers that may spill into the film in r²SCAN+rVV10 and a barrier that electrons in the film probably pin."}, {"member": "no change", "note": "The film is reconstructed at the face that the polarisation points towards, which can move a barrier by several tenths of an eV. It has doubts on spin, carriers that may spill into the film in r²SCAN+rVV10 and a barrier that electrons in the film probably pin.", "r²SCAN+rVV10": 0.58, "PBEsol": 0.44, "LDA": 0.42, "RPBE": 0.49, "TASK": 0.8}, {"member": "1/2 O added for each outermost cation", "note": "The film is reconstructed at the face that the polarisation points towards, which can move a barrier by several tenths of an eV. It has doubts on spin, carriers that may spill into the film in r²SCAN+rVV10 and a barrier that electrons in the film probably pin.", "PBEsol": 0.17, "LDA": 0.17, "RPBE": 0.18, "TASK": 0.26}, {"member": "1 O added for each outermost cation", "note": "The film is reconstructed at the face that the polarisation points towards, which can move a barrier by several tenths of an eV. It has doubts on carriers that may spill into the film in r²SCAN+rVV10 and a barrier that electrons in the film probably pin.", "r²SCAN+rVV10": 0.14, "PBEsol": 0.11, "LDA": 0.12, "RPBE": 0.12, "TASK": 0.18}]}, {"quantity": "the top electrode's effective screening length, in Å", "methods_and_checks": ["Each is a shorted, periodic stack at 0 K, relaxed in r²SCAN+rVV10 in VASP from one domain, with interfaces that the learned potential PET-MAD proposed. The other methods are single points on that structure. The electrodes are strained onto the film, by amounts and in cells that can differ between members. An alloy is one ordered arrangement. A stack with an electrode of pure Fe, Co or Ni has collinear spin, and any other has no spin, even if it's magnetic. A barrier is the distance from the Fermi level to the film's band edge, extrapolated to its outermost cations along the straight line of the electrostatic potential at its middle's atoms, whose slope is the field. In a polar (001) fluorite that line is fitted with a tail from each face, which falls to 31% a plane, so its field is the one that the middle would have without the faces' distortions. The effective screening length is ε₀ times the barrier's change on switching, over the displacement field's. A cubic electrode on a perovskite starts from one registry in both polarities, and otherwise each polarity has its own lowest interfaces. A change in their bonding can outweigh the imperfect screening, and reverse the sign. The barriers' changes on switching also miss our mark. Eight are a mean of 0.7 eV (130%) from measured ones, which is worse than guessing no change. SrRuO₃'s screening length on BaTiO₃ is 2.1 and 3.4 times two measured ones. An electrode twice as thick moved two stacks' changes by 0.05 eV (14 and 10%). Faces of nearly the same energy can have very different barriers, and the search can miss a lower one. Between HfO₂, Hf₀.₅Zr₀.₅O₂ and ZrO₂ on one electrode, beyond the usual shift between those films, 30% of the barriers differed by over 0.25 eV (14% of their mean), and the worst by 2.5 eV, which can reverse the change on switching. So such a difference may come from the face that was found, and not from the film or electrode."], "members": [{"member": "1 O removed for each outermost cation", "note": "The film is reconstructed at the face that the polarisation points towards, which can move a barrier by several tenths of an eV. It has doubts on carriers that may spill into the film in r²SCAN+rVV10 and a barrier that electrons in the film probably pin.", "r²SCAN+rVV10": 0.106}, {"member": "1/2 O removed for each outermost cation", "note": "The film is reconstructed at the face that the polarisation points towards, which can move a barrier by several tenths of an eV. It has doubts on the k-mesh, carriers that may spill into the film in r²SCAN+rVV10 and a barrier that electrons in the film probably pin."}, {"member": "no change", "note": "The film is reconstructed at the face that the polarisation points towards, which can move a barrier by several tenths of an eV. It has doubts on spin, carriers that may spill into the film in r²SCAN+rVV10 and a barrier that electrons in the film probably pin."}, {"member": "1/2 O added for each outermost cation", "note": "The film is reconstructed at the face that the polarisation points towards, which can move a barrier by several tenths of an eV. It has doubts on spin, carriers that may spill into the film in r²SCAN+rVV10 and a barrier that electrons in the film probably pin.", "r²SCAN+rVV10": 0.018}, {"member": "1 O added for each outermost cation", "note": "The film is reconstructed at the face that the polarisation points towards, which can move a barrier by several tenths of an eV. It has doubts on carriers that may spill into the film in r²SCAN+rVV10 and a barrier that electrons in the film probably pin.", "r²SCAN+rVV10": 0.013}]}, {"quantity": "the built-in voltage, as the top's electron barrier less the bottom's at no displacement field, in V", "methods_and_checks": ["Each is a shorted, periodic stack at 0 K, relaxed in r²SCAN+rVV10 in VASP from one domain, with interfaces that the learned potential PET-MAD proposed. The other methods are single points on that structure. The electrodes are strained onto the film, by amounts and in cells that can differ between members. An alloy is one ordered arrangement. A stack with an electrode of pure Fe, Co or Ni has collinear spin, and any other has no spin, even if it's magnetic. A barrier is the distance from the Fermi level to the film's band edge, extrapolated to its outermost cations along the straight line of the electrostatic potential at its middle's atoms, whose slope is the field. In a polar (001) fluorite that line is fitted with a tail from each face, which falls to 31% a plane, so its field is the one that the middle would have without the faces' distortions. The four built-in voltages that we checked against measurements were a mean of 1.3 V (about 190%) off, and two had the wrong sign. Faces of nearly the same energy can have very different barriers, and the search can miss a lower one. Between HfO₂, Hf₀.₅Zr₀.₅O₂ and ZrO₂ on one electrode, beyond the usual shift between those films, 30% of the barriers differed by over 0.25 eV (14% of their mean), and the worst by 2.5 eV, which can reverse the change on switching. So such a difference may come from the face that was found, and not from the film or electrode."], "members": [{"member": "1 O removed for each outermost cation", "note": "The film is reconstructed at the face that the polarisation points towards, which can move a barrier by several tenths of an eV. It has doubts on carriers that may spill into the film in r²SCAN+rVV10 and a barrier that electrons in the film probably pin.", "r²SCAN+rVV10": 0.1, "PBEsol": 0.07, "LDA": 0.07, "RPBE": 0.07, "TASK": 0.07}, {"member": "1/2 O removed for each outermost cation", "note": "The film is reconstructed at the face that the polarisation points towards, which can move a barrier by several tenths of an eV. It has doubts on the k-mesh, carriers that may spill into the film in r²SCAN+rVV10 and a barrier that electrons in the film probably pin."}, {"member": "1/2 O added for each outermost cation", "note": "The film is reconstructed at the face that the polarisation points towards, which can move a barrier by several tenths of an eV. It has doubts on spin, carriers that may spill into the film in r²SCAN+rVV10 and a barrier that electrons in the film probably pin.", "r²SCAN+rVV10": -0.11, "PBEsol": -0.12, "LDA": -0.12, "RPBE": -0.11, "TASK": -0.06}, {"member": "1 O added for each outermost cation", "note": "The film is reconstructed at the face that the polarisation points towards, which can move a barrier by several tenths of an eV. It has doubts on carriers that may spill into the film in r²SCAN+rVV10 and a barrier that electrons in the film probably pin.", "PBEsol": 0.44, "RPBE": 0.47, "TASK": 0.64}]}, {"quantity": "the energy polarised upwards less downwards, in J/m²", "methods_and_checks": ["Each is a shorted, periodic stack at 0 K, relaxed in r²SCAN+rVV10 in VASP from one domain, with interfaces that the learned potential PET-MAD proposed. The other methods are single points on that structure. The electrodes are strained onto the film, by amounts and in cells that can differ between members. An alloy is one ordered arrangement. A stack with an electrode of pure Fe, Co or Ni has collinear spin, and any other has no spin, even if it's magnetic. These energies have no measured values to be checked against. Faces of nearly the same energy can have very different barriers, and the search can miss a lower one. Between HfO₂, Hf₀.₅Zr₀.₅O₂ and ZrO₂ on one electrode, beyond the usual shift between those films, 30% of the barriers differed by over 0.25 eV (14% of their mean), and the worst by 2.5 eV, which can reverse the change on switching. So such a difference may come from the face that was found, and not from the film or electrode."], "members": [{"member": "1 O removed for each outermost cation", "note": "The film is reconstructed at the face that the polarisation points towards, which can move a barrier by several tenths of an eV. It has doubts on carriers that may spill into the film in r²SCAN+rVV10 and a barrier that electrons in the film probably pin.", "r²SCAN+rVV10": -0.16, "PBEsol": -0.11, "LDA": -0.11, "RPBE": -0.14}, {"member": "1/2 O removed for each outermost cation", "note": "The film is reconstructed at the face that the polarisation points towards, which can move a barrier by several tenths of an eV. It has doubts on the k-mesh, carriers that may spill into the film in r²SCAN+rVV10 and a barrier that electrons in the film probably pin.", "r²SCAN+rVV10": -0.01, "PBEsol": 0.03, "LDA": 0.0, "RPBE": 0.08}, {"member": "1/2 O added for each outermost cation", "note": "The film is reconstructed at the face that the polarisation points towards, which can move a barrier by several tenths of an eV. It has doubts on spin, carriers that may spill into the film in r²SCAN+rVV10 and a barrier that electrons in the film probably pin.", "r²SCAN+rVV10": -0.05, "PBEsol": -0.07, "LDA": -0.07, "RPBE": -0.05}, {"member": "1 O added for each outermost cation", "note": "The film is reconstructed at the face that the polarisation points towards, which can move a barrier by several tenths of an eV. It has doubts on carriers that may spill into the film in r²SCAN+rVV10 and a barrier that electrons in the film probably pin.", "r²SCAN+rVV10": -0.31, "PBEsol": -0.3, "LDA": -0.34, "RPBE": -0.24}], "agreement": {"margin": 0.03, "all methods": {"on_each_member's_sign": {"agree": 3, "disagree": 0}, "on_each_pair's_order": {"agree": 6, "disagree": 0}}, "PBEsol against r²SCAN+rVV10": {"on_each_member's_sign": {"agree": 3, "disagree": 0}, "on_each_pair's_order": {"agree": 6, "disagree": 0}, "mean_difference": 0.02, "mean_absolute_difference_as_percent_of_the_mean_size": 22.6, "mean_absolute_difference_in_changes_between_members_as_percent_of_their_mean_size": 23.8}, "LDA against r²SCAN+rVV10": {"on_each_member's_sign": {"agree": 3, "disagree": 0}, "on_each_pair's_order": {"agree": 6, "disagree": 0}, "mean_difference": 0.0025, "mean_absolute_difference_as_percent_of_the_mean_size": 20.8, "mean_absolute_difference_in_changes_between_members_as_percent_of_their_mean_size": 26.7}, "RPBE against r²SCAN+rVV10": {"on_each_member's_sign": {"agree": 3, "disagree": 0}, "on_each_pair's_order": {"agree": 6, "disagree": 0}, "mean_difference": 0.045, "mean_absolute_difference_as_percent_of_the_mean_size": 34.0, "mean_absolute_difference_in_changes_between_members_as_percent_of_their_mean_size": 31.7}}}, {"quantity": "the energy of the change, with the film polarised upwards, in eV for each atom or OH added, removed or replaced, against the gases' molecules", "methods_and_checks": ["Each is a shorted, periodic stack at 0 K, relaxed in r²SCAN+rVV10 in VASP from one domain, with interfaces that the learned potential PET-MAD proposed. The other methods are single points on that structure. The electrodes are strained onto the film, by amounts and in cells that can differ between members. An alloy is one ordered arrangement. A stack with an electrode of pure Fe, Co or Ni has collinear spin, and any other has no spin, even if it's magnetic. These energies have no measured values to be checked against. Faces of nearly the same energy can have very different barriers, and the search can miss a lower one. Between HfO₂, Hf₀.₅Zr₀.₅O₂ and ZrO₂ on one electrode, beyond the usual shift between those films, 30% of the barriers differed by over 0.25 eV (14% of their mean), and the worst by 2.5 eV, which can reverse the change on switching. So such a difference may come from the face that was found, and not from the film or electrode."], "members": [{"member": "1 O removed for each outermost cation", "note": "The film is reconstructed at the face that the polarisation points towards, which can move a barrier by several tenths of an eV. It has doubts on carriers that may spill into the film in r²SCAN+rVV10 and a barrier that electrons in the film probably pin.", "r²SCAN+rVV10": 5.56, "PBEsol": 5.23, "LDA": 5.77, "RPBE": 4.61}, {"member": "1/2 O removed for each outermost cation", "note": "The film is reconstructed at the face that the polarisation points towards, which can move a barrier by several tenths of an eV. It has doubts on the k-mesh, carriers that may spill into the film in r²SCAN+rVV10 and a barrier that electrons in the film probably pin.", "r²SCAN+rVV10": 5.48, "PBEsol": 5.12, "LDA": 5.64, "RPBE": 4.53}, {"member": "1/2 O added for each outermost cation", "note": "The film is reconstructed at the face that the polarisation points towards, which can move a barrier by several tenths of an eV. It has doubts on spin, carriers that may spill into the film in r²SCAN+rVV10 and a barrier that electrons in the film probably pin.", "r²SCAN+rVV10": -5.81, "PBEsol": -5.46, "LDA": -5.97, "RPBE": -4.88}, {"member": "1 O added for each outermost cation", "note": "The film is reconstructed at the face that the polarisation points towards, which can move a barrier by several tenths of an eV. It has doubts on carriers that may spill into the film in r²SCAN+rVV10 and a barrier that electrons in the film probably pin.", "r²SCAN+rVV10": -5.56, "PBEsol": -5.13, "LDA": -5.6, "RPBE": -4.61}], "agreement": {"margin": 0.05, "all methods": {"on_each_member's_sign": {"agree": 4, "disagree": 0}, "on_each_pair's_order": {"agree": 6, "disagree": 0}}, "PBEsol against r²SCAN+rVV10": {"on_each_member's_sign": {"agree": 4, "disagree": 0}, "on_each_pair's_order": {"agree": 6, "disagree": 0}, "mean_difference": 0.0225, "mean_absolute_difference_as_percent_of_the_mean_size": 6.6, "mean_absolute_difference_in_changes_between_members_as_percent_of_their_mean_size": 6.8}, "LDA against r²SCAN+rVV10": {"on_each_member's_sign": {"agree": 4, "disagree": 0}, "on_each_pair's_order": {"agree": 6, "disagree": 0}, "mean_difference": 0.0425, "mean_absolute_difference_as_percent_of_the_mean_size": 2.5, "mean_absolute_difference_in_changes_between_members_as_percent_of_their_mean_size": 2.9}, "RPBE against r²SCAN+rVV10": {"on_each_member's_sign": {"agree": 4, "disagree": 0}, "on_each_pair's_order": {"agree": 6, "disagree": 0}, "mean_difference": -0.005, "mean_absolute_difference_as_percent_of_the_mean_size": 16.9, "mean_absolute_difference_in_changes_between_members_as_percent_of_their_mean_size": 16.8}}}, {"quantity": "the energy of the change, with the film polarised downwards, in eV for each atom or OH added, removed or replaced, against the gases' molecules", "methods_and_checks": ["Each is a shorted, periodic stack at 0 K, relaxed in r²SCAN+rVV10 in VASP from one domain, with interfaces that the learned potential PET-MAD proposed. The other methods are single points on that structure. The electrodes are strained onto the film, by amounts and in cells that can differ between members. An alloy is one ordered arrangement. A stack with an electrode of pure Fe, Co or Ni has collinear spin, and any other has no spin, even if it's magnetic. These energies have no measured values to be checked against. Faces of nearly the same energy can have very different barriers, and the search can miss a lower one. Between HfO₂, Hf₀.₅Zr₀.₅O₂ and ZrO₂ on one electrode, beyond the usual shift between those films, 30% of the barriers differed by over 0.25 eV (14% of their mean), and the worst by 2.5 eV, which can reverse the change on switching. So such a difference may come from the face that was found, and not from the film or electrode."], "members": [{"member": "1 O removed for each outermost cation", "note": "The film is reconstructed at the face that the polarisation points towards, which can move a barrier by several tenths of an eV. It has doubts on carriers that may spill into the film in r²SCAN+rVV10 and a barrier that electrons in the film probably pin.", "r²SCAN+rVV10": 5.69, "PBEsol": 5.32, "LDA": 5.85, "RPBE": 4.72}, {"member": "1/2 O removed for each outermost cation", "note": "The film is reconstructed at the face that the polarisation points towards, which can move a barrier by several tenths of an eV. It has doubts on the k-mesh, carriers that may spill into the film in r²SCAN+rVV10 and a barrier that electrons in the film probably pin.", "r²SCAN+rVV10": 5.5, "PBEsol": 5.06, "LDA": 5.63, "RPBE": 4.4}, {"member": "1/2 O added for each outermost cation", "note": "The film is reconstructed at the face that the polarisation points towards, which can move a barrier by several tenths of an eV. It has doubts on spin, carriers that may spill into the film in r²SCAN+rVV10 and a barrier that electrons in the film probably pin.", "r²SCAN+rVV10": -5.72, "PBEsol": -5.34, "LDA": -5.86, "RPBE": -4.79}, {"member": "1 O added for each outermost cation", "note": "The film is reconstructed at the face that the polarisation points towards, which can move a barrier by several tenths of an eV. It has doubts on carriers that may spill into the film in r²SCAN+rVV10 and a barrier that electrons in the film probably pin.", "r²SCAN+rVV10": -5.31, "PBEsol": -4.88, "LDA": -5.32, "RPBE": -4.41}], "agreement": {"margin": 0.05, "all methods": {"on_each_member's_sign": {"agree": 4, "disagree": 0}, "on_each_pair's_order": {"agree": 6, "disagree": 0}}, "PBEsol against r²SCAN+rVV10": {"on_each_member's_sign": {"agree": 4, "disagree": 0}, "on_each_pair's_order": {"agree": 6, "disagree": 0}, "mean_difference": 0.0, "mean_absolute_difference_as_percent_of_the_mean_size": 7.3, "mean_absolute_difference_in_changes_between_members_as_percent_of_their_mean_size": 7.5}, "LDA against r²SCAN+rVV10": {"on_each_member's_sign": {"agree": 4, "disagree": 0}, "on_each_pair's_order": {"agree": 6, "disagree": 0}, "mean_difference": 0.035, "mean_absolute_difference_in_changes_between_members_as_percent_of_their_mean_size": 2.3}, "RPBE against r²SCAN+rVV10": {"on_each_member's_sign": {"agree": 4, "disagree": 0}, "on_each_pair's_order": {"agree": 6, "disagree": 0}, "mean_difference": -0.06, "mean_absolute_difference_as_percent_of_the_mean_size": 17.6, "mean_absolute_difference_in_changes_between_members_as_percent_of_their_mean_size": 17.7}}}]}